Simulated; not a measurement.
{"formula": "SrPd3Cu2", "space_group": "P6/mmm", "property": "electric field gradients and quadrupole couplings", "method": {"name": "r²SCAN", "program": "our DFT code", "known_error": "In our tests on 74 crystals, 83 quadrupole couplings of various elements lay typically 10% from the measured ones, and within 25% four times in five, though small ones can be far off."}, "notes": ["The gradients are for atoms at rest. Vzz is the tensor's principal value of largest size. A coupling is the size of eQVzz/h, for the isotope's tabulated quadrupole moment Q (Stone, IAEA, INDC(NDS)-0833, 2021).", "The gradient at Pd is what is left of large parts that cancel. In our repeats of gradients over 0.3 × 10²¹ V/m² that passed our other checks, our DFT code's and VASP's sizes differed by over a quarter at 3 of 36 sites of Pd and 12 of 55 of Pt."], "caution": "Some of these results are doubtful; see the notes after them.", "structure": {"cell": {"a": 5.452, "c": 4.063}, "sites": [["Sr", "1a", 0, 0, 0], ["Pd", "3g", 0.5, 0, 0.5], ["Cu", "2c", "1/3", "2/3", 0]], "relaxed_in": "r²SCAN", "starting_structure": "a calculated one from the Open Quantum Materials Database"}, "values": {"sites": {"Sr": {"Vzz_1e21_V_per_m2": 3.65, "asymmetry": 0.0, "isotope": "87Sr", "quadrupole_coupling_size_MHz": 26.9, "highest_NQR_line_MHz": 4.48}, "Pd": {"Vzz_1e21_V_per_m2": -8.65, "asymmetry": 0.55, "isotope": "105Pd", "quadrupole_coupling_size_MHz": 138, "highest_NQR_line_MHz": 39.3}, "Cu": {"Vzz_1e21_V_per_m2": -4.95, "asymmetry": 0.0, "Vzz_axis": "along c", "isotope": "63Cu", "quadrupole_coupling_size_MHz": 26.3, "highest_NQR_line_MHz": 13.2}}}, "ground_state": {"method": "r²SCAN", "program": "our DFT code", "energy_above_hull_meV_per_atom": 2, "magnetic_order": "none"}, "notes_on_the_results": {"notes": ["By Löwdin's projections, Cu's d orbitals hold 9.78 electrons, and dxy + dx²−y² − (dxz + dyz)/2 − dz² is +0.04, with z along the axis of Vzz. These counts move charge from anions to cations, so they compare only between sites with like neighbours, and to about 0.03 electron. A positive imbalance makes Vzz more positive, but uneven p orbitals, which aren't counted, often outweigh it.", "At Sr and Pd, a coarser mesh of k-points may change the gradient by up to a quarter, or by 0.04 × 10²¹ V/m² where it is small."]}, "run_times": {"this_property": ["Our DFT code, r²SCAN single point with electric field gradients, 2 runs (6 atoms): 20 s (2,304 k-points) and 36 s (4,500 k-points) on 4 vCPUs (AMD EPYC).", "Our DFT code, r²SCAN single point (6 atoms, 972 k-points): 17 s on 4 vCPUs (AMD EPYC).", "Together these used 4.9 vCPU-minutes."]}}